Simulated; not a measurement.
{"formula": "SrMnRhP2", "space_group": "I-4m2", "property": "Bader charges", "method": {"name": "r²SCAN, with Bader's analysis of the density", "program": "our DFT code", "known_error": "In our tests on over 100 crystals, our DFT code's and VASP's mean charges of an element differed by 0.01 e in the median, and by about 0.3 e at most, in perchlorates, where our DFT code's match a calculation with all the electrons."}, "notes": ["Sites are numbered by element in the order of the structure's list, and are given only where an element's atoms differ by 0.05 e or more.", "A range is over the atoms of one site, which the magnetic order or its distortion makes unlike.", "A Bader charge is not an oxidation state: in a salt it's usually smaller, and in an alloy it also counts how the atoms share the space.", "Our own script averages the atoms' charges, and gives any maximum of the density on a bond between two like atoms of a non-metal or metalloid to those atoms.", "Electrons between the atoms, as in an electride, count as an atom's unless the density has a maximum there.", "The remaining notes are on the crystal's structure and ground state.", "r²SCAN can give a metal moments that are too large, or that the real one lacks, and can choose the wrong order."], "caution": "The crystal's structure or ground state is in some doubt; see the notes after the results.", "values": {"mean_charges_e": {"Sr": 1.44, "Mn": 0.8, "Rh": -0.39, "P": -0.93}, "charges_of_unlike_sites_e": {"P": {"from": -0.96, "to": -0.9}}, "mean_basin_volumes_Å3": {"Sr": 18.6, "Mn": 11.4, "Rh": 18.2, "P": 22.1}}, "structure": {"cell": {"a": 3.949, "c": 11.852}, "sites": [["Sr", "2a", 0, 0, 0], ["Mn", "2c", 0, 0.5, 0.25], ["Rh", "2d", 0, 0.5, 0.75], ["P", "4e", 0, 0, 0.3581]], "relaxed_in": "r²SCAN", "starting_structure": "a calculated one from the Open Quantum Materials Database"}, "ground_state": {"method": "r²SCAN", "program": "our DFT code", "energy_above_hull_meV_per_atom": 74, "magnetic_order": "antiferromagnetic"}, "notes_on_the_results": {"notes": ["The remaining notes are on the crystal's structure and ground state.", "In its magnetic order, a distortion strains the crystal by up to 0.6% and shifts atoms by up to 0.02 Å, which is averaged out in the structure that is given."]}, "run_times": {"this_property": ["Our DFT code, r²SCAN single point with Bader charges (10 atoms, 525 k-points, spin-polarised): 52 s on 16 vCPUs (AMD EPYC)."]}}